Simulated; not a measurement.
{"formula": "ScCrNi4", "space_group": "F-43m", "property": "magnetic ground state among collinear orders", "method": {"name": "r²SCAN", "program": "dft", "known_error": "On metals of V to Ni other than oxides and halides in our tests, it told rightly whether a magnet has a net moment or is an antiferromagnet in 82 of 96, made strong magnets' net moments 14% too large on average, and gave moments to 13 of 22 that have no magnetic order. Its competing phases and elements may have used any of our builds. Put on one zero, their energies agreed within 0.13 meV per atom in nine of ten, but about one magnetic run in fifty ended in another state."}, "notes": ["The moments are spins alone, and a site's is that within a sphere whose radius is about 0.4 of its atom's shortest bond.", "Moments that are too large can reverse the polarisation's sign, as they do in iron.", "r²SCAN puts the magnetic metals Cr, Fe and Co too low in energy beside many of their compounds, so one that has been made can seem unstable, most of all where that element is among its competing phases.", "In our tests r²SCAN made most magnetic metals' net moments too large, a few by over half. A weak moment can be several times too large, and even a large one may not be real."], "caution": "Some of these results are doubtful; see the notes after them.", "structure": {"cell": {"a": 6.738}, "sites": [["Sc", "4a", 0, 0, 0], ["Cr", "4c", 0.25, 0.25, 0.25], ["Ni", "16e", 0.6245, 0.6245, 0.6245]], "relaxed_in": "r²SCAN", "starting_structure": "a calculated one from the Alexandria database"}, "values": {"magnetic_order": "ferromagnetic", "kind_of_order_is_decided_in_this_method": false, "net_moment_μB_per_formula_unit": 5.68, "magnetisation_T": 0.87, "site_moments_μB": {"Cr": 3.52, "Ni": 0.51}, "spin_polarisation_at_fermi_level_percent": -40, "list_of_orders": [{"order": "parallel spins", "energy_meV_per_magnetic_atom": 0}, {"order": "spins opposed in 1/3 of the Cr–Cr pairs at 4.76 Å and 1/3 at 6.74 Å", "energy_meV_per_magnetic_atom": 0.3}, {"order": "spins opposed in 2/3 of the Cr–Cr pairs at 4.76 Å and none at 6.74 Å", "energy_meV_per_magnetic_atom": 5.5}, {"order": "spins opposed in 2/3 of the Cr–Cr pairs at 4.76 Å and 1/3 at 6.74 Å", "energy_meV_per_magnetic_atom": 8.8}]}, "ground_state": {"method": "r²SCAN", "program": "dft", "energy_above_hull_meV_per_atom": 21}, "notes_on_the_results": {"notes": ["By their coarse meshes of k-points, the list's energies can be several meV off.", "The polarisation is averaged over about 0.1 eV, and is negative since it favours the minority spin.", "The magnetic order is undecided, since the lowest states are too close to rank with confidence. One of them has opposed spins and no net moment, and the values are for another.", "This is the lowest state found from six collinear starts. The list's distances and energies, per Cr or Ni atom, are from rougher runs with fewer k-points, on the structure relaxed from parallel spins. With the two compared states relaxed and with the full k-points, the best other state lies within 0.1 meV per Cr or Ni atom of it. The list leaves out further states, from +12.7 up."]}}